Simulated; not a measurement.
{"formula": "UPt2Si2", "space_group": "P4/nmm", "property": "electric field gradients and quadrupole couplings", "method": {"name": "r²SCAN", "program": "dft", "known_error": "These runs use the DFT code's usual PAW data, as the ground state did."}, "notes": ["The gradients are for atoms at rest. Vzz is the tensor's principal value of largest size. A site's number counts its element's sites in the structure's order.", "Spin–orbit coupling is left out, which can move the gradients at and beside U and Pt. In our tests it moved some heavy elements' by next to nothing, and Bi's in Bi₂Se₃ by over half.", "The gradients are those of the magnetic state, whose order, uneven filling of the orbitals or slight distortion can give a site a gradient or an asymmetry that the structure's symmetry forbids. Where it makes a site's atoms differ, the largest is given.", "The remaining notes are on the crystal's structure and ground state.", "A partly filled 5f shell has several states in r²SCAN, and a calculation can end in one that is up to 0.1 eV per atom above the lowest, with another gap and another ranking of the magnetic orders. In our tests, r²SCAN's volumes for metals with moments on uranium ran from 4% too small to 7% too large.", "DFT can miss strong correlation in the 5f bands of uranium, so the real states at the Fermi level may be quite different.", "r²SCAN can give a metal moments that are too large, or that the real one lacks, and can choose the wrong order."], "caution": "Some of these results are doubtful; see the notes after them.", "structure": {"origin_choice": 2, "cell": {"a": 4.268, "c": 9.619}, "sites": [["U", "2c", 0.25, 0.25, 0.2535], ["Pt", "2a", 0.75, 0.25, 0], ["Pt", "2c", 0.25, 0.25, 0.62], ["Si", "2b", 0.75, 0.25, 0.5], ["Si", "2c", 0.25, 0.25, 0.8686]], "relaxed_in": "r²SCAN", "starting_structure": "a measured one from the Crystallography Open Database"}, "values": {"sites": {"U": {"Vzz_1e21_V_per_m2": null}, "Pt1": {"Vzz_1e21_V_per_m2": -13.4, "asymmetry": 0.11, "Vzz_axis": "along c"}, "Pt2": {"Vzz_1e21_V_per_m2": -0.67, "asymmetry": 0.44, "Vzz_axis": "along c (towards a neighbouring Si)"}, "Si1": {"Vzz_1e21_V_per_m2": -2.41, "asymmetry": 0.07}, "Si2": {"Vzz_1e21_V_per_m2": -0.34, "asymmetry": 0.74}}}, "ground_state": {"method": "r²SCAN", "program": "dft", "energy_above_hull_meV_per_atom": 0, "magnetic_order": "antiferromagnetic"}, "notes_on_the_results": {"notes": ["In 10²¹ V/m², Vzz comes out as +3.84 (asymmetry 0.04) at U. That isn't given as a value, since the f shell may be partly filled, and this calculation can't be relied on for which of its orbitals are filled.", "At Pt2, a coarser mesh of k-points changes the gradient by 14%.", "By Löwdin's projections in the DFT code, Pt1's d orbitals hold 8.93 electrons, and dxy + dx²−y² − (dxz + dyz)/2 − dz² is +0.04, with z along the axis of Vzz; Pt2's d orbitals hold 8.87 electrons, and dxy + dx²−y² − (dxz + dyz)/2 − dz² is −0.05, with z along the axis of Vzz. These counts move charge from anions to cations, so they compare only between sites with like neighbours, and to about 0.03 electron. A positive imbalance makes Vzz more positive, but uneven p orbitals, which aren't counted, often outweigh it.", "The gradient at Pt1 and Pt2 is what is left of large parts that cancel.", "At Si1 and Si2, a coarser mesh of k-points may change the gradient by up to a quarter, or by 0.04 × 10²¹ V/m² where it is small.", "We haven't compared a gradient at Pt1 and Pt2 with measurement, so the known error doesn't cover it.", "The remaining notes are on the crystal's structure and ground state.", "The ground state's moments on uranium are the spins alone, without the orbital moments that spin–orbit coupling brings. The real moments on uranium, and their order, may be quite different, and in many such metals they vanish.", "In its magnetic order, a distortion strains the crystal by up to 0.3%, which is averaged out in the structure that is given."]}, "run_times": {"this_property": ["r²SCAN single point with electric field gradients (20 atoms, 560 k-points, spin-polarised): 3.0 min on 16 vCPUs (Intel Xeon).", "r²SCAN single point with electric field gradients on a coarser k-mesh as a check (20 atoms, 240 k-points, spin-polarised): 70 s on 16 vCPUs (Intel Xeon).", "r²SCAN single point (20 atoms, 240 k-points, spin-polarised): 2.4 min on 16 vCPUs (AMD EPYC).", "Together these used 1.8 vCPU-hours."]}}